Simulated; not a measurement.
{"formula": "Nb2PdAu", "space_group": "Cmmm", "property": "relaxed structure and formation energy", "method": {"name": "r²SCAN", "program": "our DFT code", "known_error": "On alloys and other crystals with few anions or none in our tests, it missed measured formation enthalpies by 0.05 eV per atom and volumes by 1.5% on average. Its competing phases and elements may have used any of our builds. Put on one zero, their energies agreed within 0.13 meV per atom in nine of ten, but about one magnetic run in fifty ended in another state."}, "notes": ["A learned potential took the relaxation's first steps, and DFT finished it. No distortion of lower symmetry was looked for, except any that an order of spins or orbitals brings, so the crystal may be unstable against one.", "The values with spin–orbit coupling rest on a further run, with no atom moved. All the others leave it out. In our tests on six compounds, our DFT code and VASP differed by 0.01 eV per atom on average in the coupling's effect on the formation energy.", "The hull is built from a list of measured and predicted phases of these elements, in the same method. Most of those were relaxed by a learned potential and then loosely by DFT, which in a few left the potential's cell as it was.", "In our tests the cohesive energies of 22 transition metals missed by 0.4 eV per atom on average, and a compound carries its elements' errors in proportion.", "The states at the Fermi level are averaged over about 0.1 eV.", "The formation energy is relative to bcc Nb, fcc Pd (ferromagnetic in r²SCAN, unlike the real metal; the moments lower that metal by about 10 meV per Pd atom) and fcc Au.", "Our list of phases has no other structure of this formula, so none was compared."], "values": {"formation_energy_eV_per_atom": -0.23, "energy_above_hull_meV_per_atom": 54, "cohesive_energy_eV_per_atom": 5.33, "band_gap_eV": 0.0, "states_at_fermi_level_per_eV_per_atom": 0.57, "unenhanced_sommerfeld_coefficient_mJ_per_K2_per_mol_of_atoms": 1.34, "density_g_per_cm3": 12.17, "volume_Å3_per_atom": 16.68, "magnetic_order": "none", "formation_energy_with_spin_orbit_eV_per_atom": -0.254, "band_gap_with_spin_orbit_eV": 0.0, "states_at_fermi_level_with_spin_orbit_per_eV_per_atom": 0.56, "dimensions_of_bonding": 3, "is_polar": false, "nearest_neighbours_Å": {"Nb–Nb": 2.81, "Pd–Au": 2.81}, "neighbours": {"Nb": "4 Nb (2 at 2.81 and 2 at 2.83 Å), 4 Pd at 2.90 Å and 4 Au at 2.90 Å [cuboctahedron]", "Pd": "2 Au at 2.81 Å, 2 Pd at 2.83 Å and 8 Nb at 2.90 Å [cuboctahedron]", "Au": "2 Pd at 2.81 Å, 2 Au at 2.83 Å and 8 Nb at 2.90 Å [cuboctahedron]"}, "lowest_mixture_of_other_formulas": [{"formula": "Nb3Au2", "space_group": "I4/mmm", "share_of_atoms": 0.625, "formation_energy_eV_per_atom": -0.193, "structure_is_from": "the Materials Project"}, {"formula": "NbPd2", "space_group": "Immm", "share_of_atoms": 0.375, "formation_energy_eV_per_atom": -0.436, "structure_is_from": "the Materials Project"}], "energy_above_that_mixture_meV_per_atom": 54}, "structure": {"cell": {"a": 5.62, "b": 8.4, "c": 2.827}, "sites": [["Nb", "4e", 0.25, 0.25, 0], ["Pd", "2c", 0.5, 0, 0.5], ["Au", "2d", 0, 0, 0.5]], "relaxed_in": "r²SCAN", "before_relaxation": {"source": "a calculated one from the Alexandria database", "space_group": "Cmmm", "cell": {"a": 5.686, "b": 8.437, "c": 2.848}, "sites": [["Nb", "4e", 0.25, 0.25, 0], ["Pd", "2c", 0.5, 0, 0.5], ["Au", "2d", 0, 0, 0.5]]}}, "notes_on_the_results": {"notes": ["No lower state came from starting with parallel or opposed spins."]}, "run_times": {"relaxation_and_ground_state": ["The learned potential PET-MAD, first guess at the structure, which DFT may not use (4 atoms): 11 s on 4 vCPUs (AMD EPYC).", "Our DFT code, r²SCAN single point, 11 runs: from 6 s (4 atoms, 540 k-points, light settings) to 24 s (8 atoms, 300 k-points, spin-polarised, light settings) on 4 vCPUs (Intel Xeon), summing to 2.5 min.", "Our DFT code, r²SCAN relaxation (4 atoms, 600 k-points, 5 steps): 14 s on 4 vCPUs (Intel Xeon).", "Our DFT code, r²SCAN relaxation (4 atoms, 3,072 k-points, 5 steps): 19 s on 16 vCPUs (Intel Xeon).", "Our DFT code, r²SCAN single point with band energies (4 atoms, 672 k-points, bands at 481 k-points): 10 s on 4 vCPUs (Intel Xeon).", "Our DFT code, r²SCAN single point with density of states (4 atoms, 2,000 k-points): 16 s on 4 vCPUs (Intel Xeon).", "Our DFT code, r²SCAN+SOC single point with density of states (4 atoms, 2,000 k-points): 21 s on 16 vCPUs (Intel Xeon).", "Together these used 24 vCPU-minutes."]}}